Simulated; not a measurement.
{"formula": "Y2GaAs", "space_group": "Cmcm", "property": "electric field gradients and quadrupole couplings", "method": {"name": "r²SCAN", "program": "dft", "known_error": "In our tests on 74 crystals, 83 quadrupole couplings of various elements lay typically 10% from the measured ones, and within 25% four times in five, though small ones can be far off."}, "notes": ["The gradients are for atoms at rest. Vzz is the tensor's principal value of largest size. A coupling is the size of eQVzz/h, for the isotope's tabulated quadrupole moment Q (Stone, IAEA, INDC(NDS)-0833, 2021). A site's number counts its element's sites in the structure's order."], "caution": "Some of these results are doubtful; see the notes after them.", "values": {"sites": {"Y1": {"Vzz_1e21_V_per_m2": 2.99, "asymmetry": 0.99}, "Y2": {"Vzz_1e21_V_per_m2": 1.79, "asymmetry": 0.26}, "Ga": {"Vzz_1e21_V_per_m2": -4.78, "asymmetry": 0.37, "isotope": "69Ga", "quadrupole_coupling_size_MHz": 19.8, "highest_NQR_line_MHz": 10.1}, "As": {"Vzz_1e21_V_per_m2": -3.08, "asymmetry": 0.32, "Vzz_axis": "along b (towards a neighbouring Y)", "isotope": "75As", "quadrupole_coupling_size_MHz": 23.2, "highest_NQR_line_MHz": 11.8}}}, "structure": {"cell": {"a": 4.209, "b": 22.798, "c": 4.091}, "sites": [["Y", "4c", 0, 0.0649, 0.25], ["Y", "4c", 0, 0.314, 0.25], ["Ga", "4c", 0, 0.4644, 0.25], ["As", "4c", 0, 0.188, 0.25]], "relaxed_in": "r²SCAN", "starting_structure": "a calculated one from the Alexandria database"}, "ground_state": {"method": "r²SCAN", "program": "dft", "energy_above_hull_meV_per_atom": 15, "magnetic_order": "none"}, "notes_on_the_results": {"notes": ["By Löwdin's projections, As's p orbital along the axis of Vzz holds 1.37 electrons, and the two across it 1.36 each on average. These counts move charge from anions to cations, so they compare only between sites with like neighbours, and to about 0.03 electron. In our tests an imbalance of under 0.2 electron followed the gradient poorly.", "At Y1, Y2 and Ga, a coarser mesh of k-points may change the gradient by up to a quarter, or by 0.04 × 10²¹ V/m² where it is small.", "Where the asymmetry is near 1, Vzz's sign and axis say little."]}, "run_times": {"this_property": ["r²SCAN single point with electric field gradients, 2 runs (8 atoms): 10 s (960 k-points) and 22 s (2,080 k-points) on 16 vCPUs (AMD EPYC).", "r²SCAN single point (8 atoms, 480 k-points): 34 s on 4 vCPUs (AMD EPYC).", "Together these used 11 vCPU-minutes."]}}